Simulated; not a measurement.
{"formula": "Y6NSe3S2", "space_group": "C2/m", "property": "Bader charges", "method": {"name": "r²SCAN, with Bader's analysis of the density", "program": "our DFT code", "known_error": "In our tests on over 100 crystals, our DFT code's and VASP's mean charges of an element differed by 0.01 e in the median, and by about 0.3 e at most, in perchlorates, where our DFT code's match a calculation with all the electrons."}, "notes": ["A Bader charge is not an oxidation state: in a salt it's usually smaller, and in an alloy it also counts how the atoms share the space.", "Our own script averages the atoms' charges, and gives any maximum of the density on a bond between two like atoms of a non-metal or metalloid to those atoms.", "Electrons between the atoms, as in an electride, count as an atom's unless the density has a maximum there."], "structure": {"cell": {"a": 6.743, "b": 11.66, "c": 6.916, "beta": 108.93}, "sites": [["Y", "4i", 0.2369, 0, 0.7867], ["Y", "8j", 0.2243, 0.1544, 0.2105], ["N", "2a", 0, 0, 0], ["Se", "2d", 0, 0.5, 0.5], ["Se", "4h", 0, 0.1714, 0.5], ["S", "4g", 0, 0.3339, 0]], "relaxed_in": "r²SCAN", "starting_structure": "a calculated one from the Alexandria database"}, "values": {"mean_charges_e": {"Y": 1.71, "N": -2.15, "Se": -1.51, "S": -1.79}, "mean_basin_volumes_Å3": {"Y": 15.5, "N": 18.5, "Se": 31.0, "S": 26.3}}, "ground_state": {"method": "r²SCAN", "program": "our DFT code", "energy_above_hull_meV_per_atom": 29, "magnetic_order": "none"}, "run_times": {"this_property": ["Our DFT code, r²SCAN single point with Bader charges (12 atoms, 360 k-points): 12 s on 16 vCPUs (AMD EPYC)."]}}